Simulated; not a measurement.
{"formula": "LaY6Se8", "space_group": "Fm-3m", "property": "electric field gradients and quadrupole couplings", "method": {"name": "r²SCAN+rVV10", "program": "dft", "known_error": "In our tests on 74 crystals, 83 quadrupole couplings of various elements lay typically 10% from the measured ones, and within 25% four times in five, though small ones can be far off."}, "notes": ["The gradients are for atoms at rest. Vzz is the tensor's principal value of largest size. A site's number counts its element's sites in the structure's order."], "caution": "Some of these results are doubtful; see the notes after them.", "structure": {"cell": {"a": 11.492}, "sites": [["La", "4a", 0, 0, 0], ["Y", "24d", 0, 0.25, 0.25], ["Se", "8c", 0.25, 0.25, 0.25], ["Se", "24e", 0.2616, 0, 0]], "relaxed_in": "r²SCAN+rVV10", "starting_structure": "a calculated one from the Alexandria database"}, "values": {"sites": {"La": {"Vzz_1e21_V_per_m2": 0.0}, "Y": {"Vzz_1e21_V_per_m2": -1.22, "asymmetry": 0.96}, "Se1": {"Vzz_1e21_V_per_m2": 0.0}, "Se2": {"Vzz_1e21_V_per_m2": -5.84, "asymmetry": 0.0, "Vzz_axis": "along ⟨100⟩ (towards a neighbouring La)"}}}, "ground_state": {"method": "r²SCAN+rVV10", "program": "dft", "energy_above_hull_meV_per_atom": 38, "magnetic_order": "none"}, "notes_on_the_results": {"notes": ["By Löwdin's projections, Se2's p orbital along the axis of Vzz holds 1.58 electrons, and the two across it 1.55 each on average. These counts move charge from anions to cations, so they compare only between sites with like neighbours, and to about 0.03 electron. In our tests an imbalance of under 0.2 electron followed the gradient poorly.", "At Y, a coarser mesh of k-points may change the gradient by up to a quarter, or by 0.04 × 10²¹ V/m² where it is small.", "Where the asymmetry is near 1, Vzz's sign and axis say little."]}, "run_times": {"this_property": ["r²SCAN+rVV10 single point with electric field gradients (15 atoms, 8×8×8 k-mesh): 10 s on 16 vCPUs (Intel Xeon).", "r²SCAN+rVV10 single point with electric field gradients (15 atoms, 6×6×6 k-mesh): 37 s on 4 vCPUs (Intel Xeon).", "r²SCAN+rVV10 single point (15 atoms, 6×6×6 k-mesh): 43 s on 4 vCPUs (Intel Xeon).", "Together these used 8.0 vCPU-minutes."]}}